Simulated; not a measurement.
{"formula": "KSrOsO4", "space_group": "I4mm", "property": "band gap", "method": {"name": "HSE06, without phonons or spin–orbit coupling", "program": "dft", "known_error": "In our one test on a magnet of a 4d or 5d metal HSE06's gap was about 2 eV wider than the measured one, and in 44 magnetic insulators of 3d metals it missed by 0.7 eV on average."}, "notes": ["Whether the gap is direct is judged in the zone of the magnetic cell, which is twice as large as the crystal's primitive cell and folds its bands.", "Spin–orbit coupling, which is left out, may change this gap.", "The remaining notes are on the crystal's structure and ground state.", "The magnetic orders were compared without spin–orbit coupling, which is strong on Os, and can change which is lowest.", "r²SCAN can choose the wrong magnetic order, or give one to a crystal that really has none."], "values": {"band_gap_eV": 2.11, "gap_type": "indirect", "least_direct_gap_eV": 2.28, "band_gap_with_spin_orbit_eV": null}, "structure": {"cell": {"a": 3.881, "c": 12.917}, "sites": [["K", "2a", 0, 0, 0], ["Sr", "2a", 0, 0, 0.3027], ["Os", "2a", 0, 0, 0.6465], ["O", "2a", 0, 0, 0.497], ["O", "2a", 0, 0, 0.8019], ["O", "4b", 0, 0.5, 0.1551]], "relaxed_in": "r²SCAN", "starting_structure": "a calculated one from the Alexandria database"}, "ground_state": {"method": "r²SCAN", "program": "dft", "energy_above_hull_meV_per_atom": 12, "band_gap_eV": 0.83, "band_gap_with_spin_orbit_eV": 0.73, "magnetic_order": "antiferromagnetic"}, "notes_on_the_results": {"notes": ["HSE06 with spin–orbit coupling isn't set up here for magnets. The change that the coupling makes in r²SCAN would leave a gap of 2.01 eV, but what it does to this partly filled shell there needn't hold in HSE06."]}, "run_times": {"this_property": ["HSE06 single point with band energies (14 atoms, 36 k-points, bands at 5 k-points, spin-polarised): 35 s on 16 vCPUs (Intel Xeon)."]}}